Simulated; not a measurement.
{"formula": "MnPdTiSe4", "space_group": "Cm", "property": "orbital make-up of the electronic states", "method": {"name": "r²SCAN, with Löwdin's projections of the states", "program": "our DFT code", "known_error": "In our tests on 61 crystals, our DFT code and VASP agreed within 0.05 eV on a centre and 1 point on a share nine times in ten, but another choice of orbitals often changes a share by 10 to 60% of itself, and typically moves a centre by 0.1 eV, or by 0.3 for an early metal's d and 0.7 for a metal's p."}, "notes": ["Our DFT code projects the states on free atoms' orbitals, made orthogonal by Löwdin's method, and our own script averages over energy, so counts and shares are approximate.", "A shell's centre is the mean energy of the middle 80% of its filled states, over all its element's atoms, and its marks are the means around their 10% and 90% points. Its count includes its share of the bonds, so a formally empty shell has one too.", "Energies are from the Fermi level, and states are counted down to −12 eV, or −17 for Ti 3d and Se 4p. A shell may have gaps between its marks, so its centre is a mean and needn't be a level. Weight in a distant band can pull a mark far out, and the centre too.", "Densities of states are of both spins, and are converged to about 5%, except beside narrow peaks and in dips. Those at the Fermi level are averaged over about 0.1 eV, so beside a steep edge they take in its tail.", "The rest of the states lies in shells that aren't named, such as most elements' outer s, or in no orbital, as between the atoms. Most metals' empty p shells aren't projected on, so their neighbours' counts and shares take in part of that weight.", "These states are calculated without spin–orbit coupling, which would split Se 4p.", "The remaining notes are on the crystal's structure and ground state.", "Without a U, r²SCAN can turn an insulating sulfide or selenide with moments into a metal, as r²SCAN did GaV₄S₈ in our tests, though most such metals had no gap in HSE06 either.", "r²SCAN can give a metal moments that are too large, or that the real one lacks, and can choose the wrong order."], "values": {"filled_shells": {"Mn 3d": {"electrons_per_atom": 5.4, "centre_eV": -3.41, "lower_mark_eV": -4.9, "upper_mark_eV": -1.4}, "Pd 4d": {"electrons_per_atom": 9.0, "centre_eV": -3.32, "lower_mark_eV": -5.1, "upper_mark_eV": -1.4}, "Ti 3d": {"electrons_per_atom": 2.7, "centre_eV": -2.97, "lower_mark_eV": -7.2, "upper_mark_eV": -0.8}, "Se 4p": {"electrons_per_atom": 4.6, "centre_eV": -3.64, "lower_mark_eV": -5.7, "upper_mark_eV": -1.2}}, "states_at_the_fermi_level_per_eV_per_atom": 0.49, "mean_states_per_eV_per_atom_in_ranges_from_the_fermi_level": {"−1.5 to 0 eV": 0.42, "−0.3 to 0 eV": 0.45, "0 to 0.3 eV": 0.5, "0 to 1.5 eV": 0.77}, "shares_at_the_fermi_level_percent": {"Se 4p": 45, "Pd 4d": 24, "Ti 3d": 18, "Mn 3d": 7, "the rest": 6}, "states_at_the_fermi_level_per_eV_per_atom_of_its_element": {"Mn 3d": 0.24, "Pd 4d": 0.84, "Ti 3d": 0.62, "Se 4p": 0.38}}, "structure": {"cell": {"a": 13.586, "b": 3.652, "c": 6.368, "beta": 116.58}, "sites": [["Mn", "2a", 0, 0, 0], ["Pd", "2a", 0.249, 0, 0.2982], ["Ti", "2a", 0.7408, 0, 0.6876], ["Se", "2a", 0.1069, 0, 0.4636], ["Se", "2a", 0.3529, 0, 0.0149], ["Se", "2a", 0.628, 0, 0.9711], ["Se", "2a", 0.882, 0, 0.5544]], "relaxed_in": "r²SCAN", "starting_structure": "a calculated one from the Open Quantum Materials Database"}, "ground_state": {"method": "r²SCAN", "program": "our DFT code", "energy_above_hull_meV_per_atom": 88, "magnetic_order": "ferrimagnetic"}, "notes_on_the_results": {"notes": ["Within 1.5 eV of the Fermi level the density of states, per eV and atom and averaged over about 0.1 eV, is highest (1.37) at +1.25 eV. Within 1.5 eV of the Fermi level it is lowest (0.32) at −1.15 eV."]}, "run_times": {"this_property": ["Our DFT code, r²SCAN single point with density of states (7 atoms, 600 k-points, 4,332-point k-mesh for the density of states, spin-polarised): 3.5 min on 16 vCPUs (AMD EPYC)."]}}